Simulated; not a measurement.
{"formula": "LiMgN", "space_group": "Pnma", "property": "Seebeck coefficient against doping and temperature", "of": {"carriers": "holes"}, "method": {"name": "Boltzmann equation at a constant relaxation time, on r²SCAN's bands with spin–orbit coupling", "program": "The DFT code and BoltzTraP2 26.3.1", "known_error": "In our only tests with gaps over 1 eV in r²SCAN, on three oxides and TiCoSb, whose gaps reach 2.2 eV, it fell short of all 14 measured coefficients, typically by a third."}, "notes": ["BoltzTraP2 interpolated the bands from 376 k-points that symmetry leaves distinct, and misses further points near the edges by about 2 meV.", "Each mass is that of one parabolic band with as many holes and the same conductivity or Seebeck coefficient.", "The values without an axis are for grains of all orientations side by side.", "While one sign of carrier conducts, the coefficient depends on how the relaxation time changes with energy, and not on its length. The second set of values has scattering in proportion to the density of states, which in doped crystals missed measurements by more, nearly always falling short, and sometimes had the wrong sign.", "Doping only moves the Fermi level in the static crystal's bands, which is crude at 10²¹ per cm³. Phonon drag and polarons are left out, and whether the crystal can be so doped or so heated isn't calculated.", "The remaining notes are on the crystal's structure and ground state.", "The gap in r²SCAN is typically 20 to 30% too narrow, by our tests."], "caution": "Some of these results are doubtful; see the notes after them.", "structure": {"cell": {"a": 7.13, "b": 3.482, "c": 4.983}, "sites": [["Li", "4c", 0.0968, 0.25, 0.0271], ["Mg", "4c", 0.1437, 0.25, 0.5198], ["N", "4c", 0.3796, 0.25, 0.7691]], "relaxed_in": "r²SCAN", "starting_structure": "a calculated one from the Materials Project"}, "values": {"net_doping_per_cm3": [1e+18, 1e+19, 1e+20, 1e+21], "seebeck_coefficient_microvolt_per_K": {"300 K": [662, 465, 280, 141], "600 K": [795, 597, 401, 217], "900 K": [853, 655, 457, 264]}, "seebeck_coefficient_with_scattering_by_density_of_states_microvolt_per_K": {"300 K": [550, 354, 169, 68], "600 K": [690, 492, 299, 140], "900 K": [769, 571, 375, 194]}, "seebeck_coefficient_by_axis_microvolt_per_K": {"a": {"300 K": [787, 589, 391, 188], "600 K": [851, 652, 453, 252], "900 K": [886, 688, 489, 290]}, "b": {"300 K": [630, 433, 248, 117], "600 K": [767, 570, 374, 198], "900 K": [837, 639, 442, 253]}, "c": {"300 K": [684, 487, 299, 145], "600 K": [799, 601, 404, 216], "900 K": [847, 649, 451, 256]}}, "conductivity_over_relaxation_time_1e18_per_ohm_m_s": {"300 K": [0.018, 0.18, 1.8, 16], "600 K": [0.016, 0.16, 1.5, 15], "900 K": [0.014, 0.14, 1.4, 14]}, "conductivity_over_relaxation_time_by_axis_1e18_per_ohm_m_s": {"a": {"300 K": [0.0057, 0.058, 0.63, 9.9], "600 K": [0.0099, 0.1, 1.0, 11], "900 K": [0.011, 0.11, 1.1, 11]}, "b": {"300 K": [0.033, 0.33, 3.1, 22], "600 K": [0.022, 0.22, 2.2, 19], "900 K": [0.018, 0.18, 1.8, 17]}, "c": {"300 K": [0.015, 0.15, 1.5, 15], "600 K": [0.015, 0.15, 1.5, 14], "900 K": [0.013, 0.13, 1.3, 13]}}, "fermi_level_below_the_valence_band_top_eV": {"300 K": [-0.13, -0.07, 0.0, 0.09], "600 K": [-0.33, -0.21, -0.09, 0.05], "900 K": [-0.56, -0.38, -0.2, -0.01]}, "conductivity_mass_in_electron_masses": {"300 K": [1.5, 1.6, 1.6, 1.8], "600 K": [1.8, 1.8, 1.8, 1.9], "900 K": [2.0, 2.0, 2.0, 2.0]}, "seebeck_mass_in_electron_masses": {"300 K": [3.7, 3.7, 4.0, 5.6], "600 K": [5.2, 5.2, 5.2, 5.6], "900 K": [5.4, 5.4, 5.4, 5.5]}, "highest_power_factor_over_relaxation_time_1e10_W_per_m_K2_s": {"300 K": 31, "600 K": 70, "900 K": 96}, "doping_at_that_power_factor_per_cm3": {"300 K": 1e+21, "600 K": 1e+21, "900 K": 1e+21}, "seebeck_coefficient_at_that_power_factor_microvolt_per_K": {"300 K": 141, "600 K": 217, "900 K": 264}, "gap_of_these_bands_eV": 2.96}, "ground_state": {"method": "r²SCAN", "program": "dft", "energy_above_hull_meV_per_atom": 0, "magnetic_order": "none"}, "notes_on_the_results": {"notes": ["The bands have a gap of 2.96 eV, against a gap of 2.96 eV without spin–orbit coupling.", "Within 0.3 eV of their top, the valence bands have maxima at Γ (one valley), at Γ (one valley, shared by 2 bands, 0.08 eV lower), at a point near k = (0.5, 0, 0.25) (2 valleys, 0.25 eV lower) and at a point near k = (0.12, 0, 0) (2 valleys, 0.28 eV lower). Here k is in the reciprocal axes of the conventional cell. Valleys with a barrier of under 15 meV between them count as one.", "The highest power factor is sought among the dopings of 10¹⁷ to 10²¹ per cm³ that give the coefficient the carriers' own sign, and leave the Fermi level within 0.5 eV of the gap. At 300, 600 and 900 K it is still rising at one of those limits."]}, "run_times": {"this_property": ["r²SCAN+SOC single point with band energies, 3 runs (12 atoms, 80 k-points): from 8 s (bands at 69 k-points) to 17 s (bands at 210 k-points) on 16 vCPUs (AMD EPYC), summing to 37 s.", "BoltzTraP2, band interpolation and Boltzmann transport (12 atoms, 10 bands, 376 irreducible k-points): 7 s on 4 vCPUs (AMD EPYC).", "BoltzTraP2, band interpolation and search for valleys (12 atoms, 10 bands, 376 irreducible k-points): 4 s on 4 vCPUs (AMD EPYC).", "Together these used 11 vCPU-minutes."]}}